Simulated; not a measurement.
{"formula": "V3W", "space_group": "Cmcm", "property": "Bader charges", "method": {"name": "r²SCAN, with Bader's analysis of the density", "program": "our DFT code", "known_error": "In our tests on over 100 crystals, our DFT code's and VASP's mean charges of an element differed by 0.01 e in the median, and by about 0.3 e at most, in perchlorates, where our DFT code's match a calculation with all the electrons."}, "notes": ["Sites are numbered by element in the order of the structure's list, and are given only where an element's atoms differ by 0.05 e or more.", "A Bader charge is not an oxidation state: in a salt it's usually smaller, and in an alloy it also counts how the atoms share the space.", "Our own script averages the atoms' charges, and gives any maximum of the density on a bond between two like atoms of a non-metal or metalloid to those atoms.", "Electrons between the atoms, as in an electride, count as an atom's unless the density has a maximum there.", "The values leave out spin–orbit coupling.", "The remaining notes are on the crystal's structure and ground state.", "r²SCAN can give a metal moments that are too large, or that the real one lacks, and can choose the wrong order."], "values": {"mean_charges_e": {"V": 0.41, "W": -1.24}, "charges_of_unlike_sites_e": {"V1": 0.33, "V2": 0.46}, "mean_basin_volumes_Å3": {"V": 11.8, "W": 20.5}}, "structure": {"cell": {"a": 6.067, "b": 8.563, "c": 4.3}, "sites": [["V", "4c", 0, 0.1213, 0.25], ["V", "8g", 0.2495, 0.8755, 0.25], ["W", "4c", 0, 0.6275, 0.25]], "relaxed_in": "r²SCAN", "starting_structure": "a calculated one from the Alexandria database"}, "ground_state": {"method": "r²SCAN", "program": "our DFT code", "energy_above_hull_meV_per_atom": 3, "magnetic_order": "antiferromagnetic"}, "run_times": {"this_property": ["Our DFT code, r²SCAN single point with Bader charges (16 atoms, 384 k-points, spin-polarised): 2.4 min on 16 vCPUs (Intel Xeon)."]}}